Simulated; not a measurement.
{"formula": "C5H5ClCuN3O2", "space_group": "P2_1/c", "property": "band gap", "method": {"name": "HSE06, without phonons or spin–orbit coupling, but for the values that name the coupling", "program": "dft", "known_error": "In our tests on 80 compounds of Cu or Ag, HSE06 missed the measured gap by 0.35 eV on average, and was usually too narrow."}, "notes": ["Coordinates of k are in the reciprocal axes of the conventional cell."], "structure": {"cell": {"a": 3.619, "b": 15.3, "c": 13.074, "beta": 92.43}, "sites": [["Cu", "4e", 0.1516, 0.0206, 0.4139], ["C", "4e", 0.0822, 0.2369, 0.2114], ["C", "4e", 0.093, 0.698, 0.0918], ["C", "4e", 0.0734, 0.6992, 0.7316], ["C", "4e", 0.1447, 0.1531, 0.2544], ["C", "4e", 0.1648, 0.7193, 0.6312], ["O", "4e", 0.4079, 0.6749, 0.4806], ["O", "4e", 0.4196, 0.584, 0.6084], ["N", "4e", 0.0602, 0.1352, 0.3532], ["N", "4e", 0.2897, 0.0891, 0.2001], ["N", "4e", 0.3392, 0.6553, 0.5701], ["H", "4e", 0.1621, 0.2493, 0.134], ["H", "4e", 0.1623, 0.6813, 0.0144], ["H", "4e", 0.1254, 0.6348, 0.7627], ["H", "4e", 0.3366, 0.0296, 0.2317], ["H", "4e", 0.3683, 0.1002, 0.1277], ["Cl", "4e", 0.3559, 0.0711, 0.5961]], "relaxed_in": "r²SCAN+rVV10", "starting_structure": "a measured one from the Crystallography Open Database"}, "values": {"band_gap_eV": 1.87, "gap_type": "indirect", "valence_top_at": "Γ", "conduction_bottom_at": "zone-boundary point k = (0.5, 0, 0)", "least_direct_gap_eV": 1.95, "least_direct_gap_at": "Γ", "band_gap_with_spin_orbit_eV": 1.85}, "ground_state": {"method": "r²SCAN+rVV10", "program": "dft", "energy_above_hull_meV_per_atom": 350, "band_gap_eV": 0.66, "magnetic_order": "none"}, "notes_on_the_results": {"notes": ["The gap with spin–orbit coupling is HSE06's, less the 0.02 eV that the coupling takes from the gap in r²SCAN on this structure."]}, "run_times": {"this_property": ["HSE06 single point with band energies (68 atoms, 12 k-points, bands at 6 k-points): 49 s on 32 vCPUs (AMD EPYC).", "r²SCAN single point, 2 runs (68 atoms): 9 s (16 k-points) and 21 s (60 k-points) on 16 vCPUs (AMD EPYC).", "r²SCAN single point with band energies, 3 runs (68 atoms, 40 k-points): from 19 s (bands at 10 k-points) to 34 s (bands at 96 k-points) on 16 vCPUs (AMD EPYC), summing to 81 s.", "r²SCAN+SOC single point with band energies (68 atoms, 20 k-points, with a search for the band edges over many further k-points): 68 s on 16 vCPUs (AMD EPYC).", "Together these used 74 vCPU-minutes.", "Of these, the runs added for a study of the band edges with spin–orbit coupling (methods run: r²SCAN, r²SCAN+SOC) used 48 vCPU-minutes.", "A calculation may also rest on runs that weren't added for it."]}}